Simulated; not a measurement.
{"material": "amorphous SiO₂/largely crystalline HfO₂ with an oxide layer of 75% Sn and 25% Tm", "family": "dipole layers between amorphous silica and largely crystalline hafnia", "design": {"dopant": "Sn", "codopant": "Tm", "share": 25}, "added_cations_1e14_per_cm2": {"Sn": 5.44, "Tm": 1.81}, "method": "Learned potentials made this structure. NEP89 quenched the two films, and PET-MAD relaxed them, and then, with every mass set to 25 u, melted the middle of the stack at 5000 K, held it at 3200 K for 4.5 ps, cooled it to 1400 K in 9 ps and then to 100 K, and relaxed it. r²SCAN in our DFT code at 500 eV (PAW, Γ point, dipole correction) then relaxed it for up to 12 steps, towards 0.12 eV/Å. Atoms tagged 0 stayed where the potentials put them, and those tagged 2 moved as one body. The undoped stacks' and crystalline oxides' values were calculated beforehand in our DFT code, with the same PAW files. A threshold shift is the vacuum step of a blank, which is the same stack with a layer of HfO₂, less this stack's. The learned potential is poor for open 4f shells, so it melted Lu in place of Tm, and only the DFT relaxation tells the two apart. There Tm is trivalent, with its 4f electrons held in the core, so their levels are left out of the gap.", "check_against_measurements": "This method missed its check: for six elements, differences between mean shifts were 0.32 V off, where 0.25 was allowed and predicting no change gives 0.44. That supports a large change's direction, and not its size. The other quantities are unchecked. No measured shift was compared for Sn. No measured shift was compared for Tm.", "limits": "There is no silicon channel, gate metal or fixed charge, and the layer was put at the interface by hand. The potentials have no explicit long-range electrostatics. PET-MAD's energies favour large dipoles more than r²SCAN's do, so it probably exaggerates differences between layers. The slab's free faces can set its gap. The melt's height is fixed by an assumed volume for each oxide, which the added thickness mostly repeats.", "note": "This is one small glass. Its step scatters from glass to glass by 0.6 to 1.2 V, depending on the layer, so only the mean of many is a prediction. A state's shares are as our DFT code divides it among the atoms, and another division would give other shares.", "caution": "Some of these results are doubtful; see the notes after them.", "zero_of_the_shifts": "The blank only adds HfO₂ to HfO₂, which should shift nothing, yet its vacuum step lies 0.26 ± 0.05 V from that of the stack with no layer, for an unknown cause. So the zero of these shifts is unsure by about that much, and those from the blank were mostly more negative than the measured ones. This layer's mean shift is negative from the blank and positive from the stack with no layer, so the calculation doesn't show which way it moves a threshold.", "threshold_shift_of_all_cells_V": {"mean": -0.07, "standard_error": 0.075, "cells": 117, "mean_from_the_stack_with_no_layer": 0.19}, "r2SCAN": {"vacuum_step_hafnia_less_silica_eV": -1.939, "slab_gap_eV": 2.993, "highest_filled_state_shares": {"Si": 0.03, "O": 0.96, "Hf": 0.0, "Sn": 0.0, "Tm": 0.01}, "lowest_empty_state_shares": {"Si": 0.01, "O": 0.6, "Hf": 0.06, "Sn": 0.32, "Tm": 0.01}, "threshold_shift_V": 0.155, "largest_force_left_eV_per_angstrom": 0.1, "dopants": {"Sn": {"effective_coordination_number": 4.84, "oxygen_bond_angstrom": 2.013, "share_of_its_oxygens_on_Si": 0.38, "share_of_its_oxygens_on_Hf": 0.48}, "Tm": {"effective_coordination_number": 5.18, "oxygen_bond_angstrom": 2.188, "share_of_its_oxygens_on_Si": 0.45, "share_of_its_oxygens_on_Hf": 0.64}}, "Si_O_Si_bridges": 40, "oxygens_on_one_Si": 16, "O_O_bonds": 0}, "structure_from_the_learned_potentials": {"cell_angstrom": [10.5, 10.5, 30.0], "elements": "Si Si Si O O Si O Si O O O O O Si O Si O Si O O O Si O O Si O O O O O Si Si Si O Si Si O Si O O O O Si O Si O O O O O Si Si O O O Si Si O O O Si O O Si O O O O O O O O O O Hf O Hf Hf Hf O O Hf O O O O O O Hf Hf O Hf Hf O O Hf Hf O O Hf Hf Hf O O O Hf O Hf O Hf Hf O O O O O Hf O O Hf O O O O O O O O O O Hf O O O O O Hf O O Hf O O O Hf O Sn Sn O O Sn O O O O Sn Sn O O O O O Sn O O Tm O Tm", "tags": "01111111100001010101110111110010001100111110011111000000000100001001011121112222112112211221212212122121211122121112112211112121121122212122222111111111111111111111111", "positions_angstrom": [[6.223, 4.49, 6.838], [5.842, 4.172, 9.929], [8.399, 2.657, 10.783], [2.423, 2.169, 11.535], [8.307, 5.213, 12.918], [1.348, 5.808, 10.83], [0.994, 5.057, 9.448], [8.93, 6.333, 11.902], [10.497, 6.061, 11.739], [4.187, 0.811, 6.188], [7.568, 8.087, 6.29], [6.368, 3.982, 8.366], [7.666, 4.291, 6.09], [1.923, 6.017, 17.35], [9.73, 7.758, 7.771], [2.577, 0.641, 12.128], [4.166, 2.169, 8.382], [6.866, 7.969, 12.858], [9.373, 4.705, 8.025], [6.309, 6.713, 13.713], [1.178, 0.484, 13.025], [1.626, 8.691, 16.041], [4.89, 8.663, 6.643], [2.518, 9.866, 11.119], [7.356, 5.55, 14.223], [5.696, 5.768, 10.089], [8.165, 6.499, 10.469], [7.103, 10.499, 11.162], [3.679, 10.112, 8.481], [10.27, 10.38, 7.498], [7.491, 0.182, 9.599], [9.988, 9.17, 8.512], [6.169, 7.696, 7.098], [6.127, 0.39, 8.663], [6.656, 7.048, 10.099], [3.274, 3.558, 11.771], [9.416, 6.224, 5.741], [9.2, 7.764, 6.236], [7.01, 3.485, 10.823], [2.308, 4.835, 11.651], [0.7, 3.373, 13.896], [2.121, 8.895, 14.558], [1.489, 8.719, 10.608], [8.571, 9.499, 9.189], [10.389, 3.931, 9.037], [6.214, 7.966, 11.374], [8.337, 1.576, 9.575], [9.685, 3.558, 10.412], [2.127, 7.212, 10.601], [8.211, 6.248, 15.425], [9.216, 4.729, 6.395], [3.746, 9.859, 6.861], [6.428, 7.874, 8.722], [5.076, 3.48, 6.233], [2.205, 9.547, 6.321], [0.645, 10.102, 6.165], [0.906, 2.618, 6.496], [0.977, 9.071, 9.132], [0.717, 1.18, 5.693], [4.475, 3.662, 10.67], [3.995, 2.358, 6.762], [5.842, 6.102, 6.8], [2.51, 2.918, 6.37], [4.596, 0.791, 9.144], [4.58, 0.923, 10.726], [0.59, 2.769, 8.116], [10.373, 3.712, 5.819], [0.06, 8.157, 15.73], [10.183, 8.895, 5.47], [2.273, 5.057, 16.101], [3.734, 3.603, 13.345], [3.82, 0.481, 13.161], [9.724, 4.656, 22.708], [6.455, 8.827, 19.125], [5.926, 2.713, 15.715], [6.39, 1.441, 13.977], [0.975, 0.521, 23.001], [6.224, 8.429, 24.098], [2.72, 3.182, 24.1], [6.224, 9.903, 22.709], [6.208, 0.849, 18.893], [9.89, 2.362, 20.424], [6.223, 1.93, 22.515], [0.789, 0.724, 20.842], [3.924, 2.369, 15.724], [4.472, 1.886, 24.473], [0.974, 1.891, 24.473], [4.54, 0.636, 20.863], [6.194, 1.996, 20.52], [9.723, 3.184, 24.1], [2.725, 9.906, 22.714], [9.897, 6.2, 19.857], [6.22, 3.181, 24.1], [2.654, 0.32, 19.091], [0.974, 7.139, 24.474], [9.727, 8.433, 24.102], [4.553, 4.359, 19.062], [2.724, 1.933, 22.515], [2.338, 7.557, 16.966], [4.473, 0.519, 23.0], [4.471, 5.767, 22.993], [6.126, 7.128, 20.257], [6.227, 7.179, 22.511], [4.345, 3.178, 20.672], [7.969, 1.886, 24.471], [8.954, 7.547, 16.696], [8.561, 3.784, 16.884], [4.63, 9.954, 19.162], [7.974, 7.136, 24.467], [0.973, 5.772, 22.997], [7.563, 4.682, 18.334], [0.97, 4.333, 24.527], [9.264, 4.235, 19.61], [1.17, 3.18, 20.219], [7.079, 1.106, 16.498], [4.472, 4.327, 24.521], [2.69, 1.991, 20.366], [1.039, 5.727, 20.918], [9.73, 1.935, 22.516], [2.724, 8.431, 24.1], [4.139, 8.259, 20.072], [9.213, 10.316, 13.611], [0.389, 6.022, 17.893], [8.063, 1.236, 20.839], [7.972, 4.328, 24.522], [7.96, 6.319, 20.788], [9.726, 9.906, 22.713], [6.618, 3.761, 19.823], [5.895, 5.965, 18.674], [6.223, 4.653, 22.708], [2.608, 6.949, 20.381], [4.478, 5.858, 20.824], [4.475, 7.134, 24.467], [2.722, 7.182, 22.513], [9.734, 7.185, 22.514], [7.682, 9.086, 16.188], [7.972, 5.768, 22.996], [6.56, 4.246, 14.692], [2.72, 4.655, 22.712], [7.973, 0.517, 23.0], [4.476, 9.576, 24.525], [7.972, 9.578, 24.526], [0.976, 9.581, 24.53], [2.941, 1.131, 17.148], [6.458, 9.379, 13.558], [7.549, 10.189, 17.987], [2.416, 3.517, 14.866], [9.227, 9.18, 18.26], [1.47, 10.066, 16.943], [7.696, 0.119, 14.807], [4.392, 10.313, 17.221], [0.983, 7.985, 19.777], [5.79, 3.752, 17.421], [1.382, 2.38, 16.379], [9.978, 2.499, 16.841], [10.186, 1.736, 13.443], [8.702, 2.126, 12.261], [0.204, 8.698, 11.527], [9.818, 1.44, 18.526], [8.516, 7.729, 12.75], [9.295, 1.587, 15.251], [5.62, 0.439, 12.379], [3.376, 2.67, 18.438], [2.914, 5.686, 18.663], [0.251, 8.925, 13.511], [8.461, 6.515, 18.31], [0.599, 9.932, 19.07]]}, "structure_after_r2SCAN": {"cell_angstrom": [10.5, 10.5, 30.0], "elements": "Si Si Si O O Si O Si O O O O O Si O Si O Si O O O Si O O Si O O O O O Si Si Si O Si Si O Si O O O O Si O Si O O O O O Si Si O O O Si Si O O O Si O O Si O O O O O O O O O O Hf O Hf Hf Hf O O Hf O O O O O O Hf Hf O Hf Hf O O Hf Hf O O Hf Hf Hf O O O Hf O Hf O Hf Hf O O O O O Hf O O Hf O O O O O O O O O O Hf O O O O O Hf O O Hf O O O Hf O Sn Sn O O Sn O O O O Sn Sn O O O O O Sn O O Tm O Tm", "tags": "01111111100001010101110111110010001100111110011111000000000100001001011121112222112112211221212212122121211122121112112211112121121122212122222111111111111111111111111", "positions_angstrom": [[6.223, 4.49, 6.838], [5.819, 4.15, 9.928], [8.386, 2.649, 10.787], [2.405, 2.124, 11.569], [8.272, 5.123, 12.898], [1.332, 5.784, 10.865], [0.985, 5.053, 9.472], [8.897, 6.265, 11.906], [10.479, 6.041, 11.78], [4.187, 0.811, 6.188], [7.568, 8.087, 6.29], [6.368, 3.982, 8.366], [7.666, 4.291, 6.09], [1.805, 5.937, 17.316], [9.73, 7.758, 7.771], [2.549, 0.595, 12.162], [4.166, 2.169, 8.382], [6.828, 7.874, 12.874], [9.373, 4.705, 8.025], [6.297, 6.619, 13.744], [1.158, 0.416, 13.065], [1.579, 8.586, 16.017], [4.89, 8.663, 6.643], [2.494, 9.832, 11.143], [7.329, 5.428, 14.218], [5.673, 5.748, 10.074], [8.149, 6.461, 10.47], [7.09, 10.436, 11.16], [3.679, 10.112, 8.481], [10.27, 10.38, 7.498], [7.483, 0.166, 9.602], [9.988, 9.17, 8.512], [6.169, 7.696, 7.098], [6.127, 0.39, 8.663], [6.642, 7.021, 10.089], [3.251, 3.522, 11.798], [9.416, 6.224, 5.741], [9.2, 7.764, 6.236], [6.986, 3.458, 10.818], [2.278, 4.799, 11.689], [0.646, 3.248, 13.922], [2.099, 8.799, 14.548], [1.461, 8.702, 10.608], [8.571, 9.499, 9.189], [10.389, 3.931, 9.037], [6.19, 7.898, 11.388], [8.328, 1.557, 9.596], [9.669, 3.551, 10.406], [2.096, 7.194, 10.64], [8.229, 6.06, 15.427], [9.216, 4.729, 6.395], [3.746, 9.859, 6.861], [6.428, 7.874, 8.722], [5.076, 3.48, 6.233], [2.205, 9.547, 6.321], [0.645, 10.102, 6.165], [0.906, 2.618, 6.496], [0.977, 9.071, 9.132], [0.717, 1.18, 5.693], [4.452, 3.654, 10.698], [3.995, 2.358, 6.762], [5.842, 6.102, 6.8], [2.51, 2.918, 6.37], [4.596, 0.791, 9.144], [4.578, 0.919, 10.728], [0.59, 2.769, 8.116], [10.373, 3.712, 5.819], [0.027, 8.036, 15.704], [10.183, 8.895, 5.47], [2.173, 4.999, 16.057], [3.676, 3.555, 13.386], [3.813, 0.416, 13.164], [9.567, 4.458, 22.715], [6.27, 8.582, 19.068], [5.874, 2.585, 15.703], [6.392, 1.349, 13.972], [0.818, 0.323, 23.008], [6.067, 8.232, 24.105], [2.563, 2.985, 24.107], [6.067, 9.706, 22.716], [6.096, 0.592, 18.915], [9.763, 2.207, 20.44], [6.066, 1.733, 22.522], [0.651, 0.531, 20.85], [3.856, 2.241, 15.722], [4.315, 1.688, 24.48], [0.817, 1.694, 24.48], [4.395, 0.434, 20.866], [6.062, 1.782, 20.517], [9.567, 2.987, 24.108], [2.568, 9.708, 22.722], [9.714, 6.077, 19.89], [6.064, 2.984, 24.107], [2.524, 0.172, 19.073], [0.817, 6.942, 24.481], [9.57, 8.236, 24.109], [4.408, 4.173, 19.078], [2.567, 1.736, 22.522], [2.28, 7.475, 16.986], [4.317, 0.322, 23.007], [4.314, 5.57, 23.001], [5.937, 6.937, 20.262], [6.07, 6.982, 22.518], [4.214, 2.987, 20.692], [7.813, 1.689, 24.479], [8.984, 7.318, 16.715], [8.376, 3.533, 16.911], [4.462, 9.766, 19.158], [7.818, 6.939, 24.474], [0.816, 5.575, 23.005], [7.423, 4.507, 18.357], [0.813, 4.136, 24.534], [9.149, 4.083, 19.608], [1.043, 3.013, 20.319], [6.966, 0.888, 16.488], [4.315, 4.13, 24.528], [2.554, 1.815, 20.384], [0.867, 5.556, 20.918], [9.573, 1.738, 22.524], [2.568, 8.234, 24.107], [3.974, 8.069, 20.075], [9.159, 10.223, 13.562], [0.228, 6.01, 17.781], [7.929, 1.06, 20.852], [7.815, 4.131, 24.53], [7.794, 6.138, 20.787], [9.569, 9.708, 22.721], [6.478, 3.548, 19.823], [5.748, 5.773, 18.693], [6.066, 4.455, 22.715], [2.433, 6.76, 20.386], [4.308, 5.665, 20.826], [4.318, 6.937, 24.474], [2.566, 6.985, 22.52], [9.578, 6.988, 22.521], [7.665, 8.866, 16.121], [7.816, 5.57, 23.003], [6.517, 4.134, 14.702], [2.564, 4.458, 22.719], [7.817, 0.32, 23.008], [4.319, 9.378, 24.532], [7.815, 9.38, 24.533], [0.819, 9.384, 24.537], [2.845, 1.003, 17.128], [6.407, 9.288, 13.557], [7.335, 9.893, 17.899], [2.352, 3.42, 14.884], [9.08, 9.016, 18.262], [1.37, 9.96, 16.911], [7.658, -0.031, 14.799], [4.281, 10.165, 17.215], [0.824, 7.82, 19.783], [5.663, 3.583, 17.423], [1.3, 2.307, 16.42], [9.891, 2.356, 16.866], [10.125, 1.626, 13.452], [8.683, 2.122, 12.27], [0.143, 8.695, 11.483], [9.805, 1.309, 18.553], [8.484, 7.646, 12.777], [9.258, 1.422, 15.277], [5.606, 0.379, 12.362], [3.245, 2.52, 18.452], [2.732, 5.529, 18.653], [0.208, 8.811, 13.488], [8.322, 6.336, 18.317], [0.462, 9.792, 19.045]]}, "notes_on_the_results": {"known_limit": "Where our DFT code holds a lanthanide's 4f shell in the core, it uses pslibrary's PAW files with an added f projector. That projector was set by agreement with VASP, so a repeat in VASP isn't wholly independent. "}, "run_times": ["melt and quench of 2 cells with the learned potential PET-MAD, 64 runs (167 atoms): 2,134 to 5,450 s each on 4 vCPUs (AMD EPYC, Intel Xeon).", "r²SCAN relaxation in our DFT code, 127 runs (167 atoms): 148 to 1,973 s each on 16 vCPUs (AMD EPYC, Intel Xeon).", "HSE06 single point in our DFT code, 4 runs (167 atoms): 492 to 807 s each on 16 vCPUs (AMD EPYC)."]}